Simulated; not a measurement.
{"formula": "KScP2Se7", "space_group": "C2", "property": "electric field gradients and quadrupole couplings", "method": {"name": "r²SCAN+rVV10", "program": "dft", "known_error": "In our tests on 74 crystals, 83 quadrupole couplings of various elements lay typically 10% from the measured ones, and within 25% four times in five, though small ones can be far off."}, "notes": ["The gradients are for atoms at rest. Vzz is the tensor's principal value of largest size. A coupling is the size of eQVzz/h, for the isotope's tabulated quadrupole moment Q (Stone, IAEA, INDC(NDS)-0833, 2021). A site's number counts its element's sites in the structure's order.", "The remaining notes are on the crystal's structure and ground state.", "The gap in r²SCAN+rVV10 is typically 20 to 30% too narrow, by our tests."], "caution": "The crystal's structure or ground state is in some doubt; see the notes after the results.", "structure": {"cell": {"a": 9.15, "b": 10.312, "c": 6.767, "beta": 100.84}, "sites": [["K", "2a", 0, 0, 0], ["Sc", "2b", 0, 0.5335, 0.5], ["P", "4c", 0.2027, 0.8848, 0.5871], ["Se", "2b", 0, 1.0207, 0.5], ["Se", "4c", 0.1483, 0.7166, 0.7555], ["Se", "4c", 0.1545, 0.5134, 0.2041], ["Se", "4c", 0.1997, 0.3532, 0.6785]], "relaxed_in": "r²SCAN+rVV10", "starting_structure": "a guess, made by putting other elements into another crystal's structure, and relaxing or resizing it with learned potentials"}, "values": {"sites": {"K": {"Vzz_1e21_V_per_m2": -1.07, "asymmetry": 0.68, "isotope": "39K", "quadrupole_coupling_size_MHz": 1.56, "highest_NQR_line_MHz": 0.838}, "Sc": {"Vzz_1e21_V_per_m2": -1.38, "asymmetry": 0.2, "Vzz_axis": "at 22° to its shortest bond (to Se)", "isotope": "45Sc", "quadrupole_coupling_size_MHz": 7.35, "highest_NQR_line_MHz": 1.57}, "P": {"Vzz_1e21_V_per_m2": 2.74, "asymmetry": 0.18}, "Se1": {"Vzz_1e21_V_per_m2": -48.2, "asymmetry": 0.43}, "Se2": {"Vzz_1e21_V_per_m2": 46.7, "asymmetry": 0.11}, "Se3": {"Vzz_1e21_V_per_m2": 44.1, "asymmetry": 0.07}, "Se4": {"Vzz_1e21_V_per_m2": 46.6, "asymmetry": 0.17}}}, "ground_state": {"method": "r²SCAN+rVV10", "program": "dft", "energy_above_hull_meV_per_atom": 0, "magnetic_order": "none"}, "notes_on_the_results": {"notes": ["The remaining notes are on the crystal's structure and ground state.", "The crystal's relaxation moved far from the starting structure."]}, "run_times": {"this_property": ["r²SCAN+rVV10 single point with electric field gradients (11 atoms, 128 k-points): 16 s on 16 vCPUs (Intel Xeon)."]}}